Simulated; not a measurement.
{"formula": "Ti4Fe2In5", "space_group": "P2/m", "property": "altermagnetism and spin splitting", "method": {"name": "r²SCAN", "program": "dft", "known_error": "Its classing of a given order agreed with a second analysis for all 137 antiferromagnets in our tests, so it is as sure as the calculated order and structure."}, "notes": ["The remaining notes are on the crystal's structure and ground state.", "r²SCAN puts the magnetic metals Cr, Fe and Co too low in energy beside many of their compounds, so one that has been made can seem unstable, most of all where that element is among its competing phases.", "r²SCAN can give a metal moments that are too large, or that the real one lacks, and can choose the wrong order."], "caution": "The crystal's structure or ground state is in some doubt; see the notes after the results.", "structure": {"cell": {"a": 7.327, "b": 3.111, "c": 8.862, "beta": 95.62}, "sites": [["Ti", "2m", 0.3101, 0, 0.1636], ["Ti", "2m", 0.307, 0, 0.5639], ["Fe", "2n", 0.4225, 0.5, 0.3686], ["In", "1b", 0, 0.5, 0], ["In", "2n", 0.0388, 0.5, 0.3376], ["In", "2n", 0.3508, 0.5, 0.8617]], "relaxed_in": "r²SCAN", "starting_structure": "a calculated one from the Open Quantum Materials Database"}, "values": {"is_altermagnet": false, "largest_spin_moment_within_a_sphere_μB": 1.79}, "ground_state": {"method": "r²SCAN", "program": "dft", "energy_above_hull_meV_per_atom": 26, "magnetic_order": "antiferromagnetic", "kind_of_order_is_decided_in_this_method": false}, "notes_on_the_results": {"notes": ["In the calculated order, spins are parallel out to 6.70 Å, and opposed in all of the Fe–Fe pairs at 6.74 Å and in none at 6.82 Å. The real crystal's pattern can be another.", "It isn't an altermagnet, since a translation takes one spin's atoms to the other's, which makes the two spins' bands the same at every k-point. None of the orders that were searched is one.", "The remaining notes are on the crystal's structure and ground state.", "The magnetic order is undecided, since the lowest states are too close to rank with confidence."]}}